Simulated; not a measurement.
{"series": "Wet etching by HCl, with 3 further water molecules: M(OH)₃–NHM(OH)₃", "what_changes": "the element M", "about": "These values are gathered from the members' own records, and the series may have further members that aren't given here. A pair of members is compared in the methods that have both. The methods disagree on it if two put it in opposite orders, each by more than any stated margin, and it's otherwise too close to tell if one is within that margin. Signs are counted likewise. A percentage is null where the mean size is within the margin. Agreement between methods doesn't show that they're right.", "quantities": [{"quantity": "the free-energy barrier at 25 °C, in kJ/mol, as the largest rise from the separate reactants, their complex or an intermediate", "methods_and_checks": ["Each cluster is a free molecule, whose name gives the bond that breaks after a dash, or as atoms 1 and 2 of its SMILES, and one step's rate isn't a film's etch rate. The functionals' values are def2-TZVPD single points by PySCF 2.15.1, in SMD water unless another continuum is named, on B3LYP-D4's structures, which a learned potential proposed, and with B3LYP-D4's vibrations. Any CCSD(T) is Psi4 1.11's DLPNO, with MP2's correction to the basis limit and ωB97M-V's solvation. The separate reactants are the cluster alone, and the etchant with its waters, each at 1 mol/L but for water, which is pure. Every method's barrier is along the path whose top is the lowest found by ωB97M-V, though it may start from a minimum beside that path, and every method's highest free energy is on that same path, which needn't be the lowest by the other methods. These calculations missed their check against measurements. ωB97M-V's barriers are 13 kJ/mol (17%) off on average for molecules in water, and order 49 of 53 clearly different pairs rightly, but its differences are about as far off as the measured ones are large. Against films' etch rates it's 27 kJ/mol (30%) off for Si, Ge and their compounds, and 44 (54%) too low for metals' oxides. It orders only 24 of 35 clear pairs of films rightly, and wrongly makes nitride faster than silica in dilute HF, and Ge slower than Si in H₂O₂.", "The etchant's parts start together, and the cost of bringing them together from a dilute bath is left out.", {"for": ["Sn(OH)₃–NHSn(OH)₃", "Ti(OH)₃–NHTi(OH)₃", "Zr(OH)₃–NHZr(OH)₃", "Hf(OH)₃–NHHf(OH)₃"], "about": "A metal starts with at most four neighbours here, fewer than it has in many solids, and so may react far more easily than its film. Its levels include its uptake of water, which is taken to be fast, so they aren't like for like with a nonmetal's. It can take up only the case's own few waters, which it shares with any second metal, so it may still have too few."}], "members": [{"member": "Ge(OH)₃–NHGe(OH)₃", "note": "Associative. Its zero leaves out the coming together of Cl⁻ and H₃O⁺ from a dilute bath, whose free energy is +22 kJ/mol by ωB97M-V at 1 mol/L, from three waters round each.", "ωB97M-V": 25.3, "PBE0-D3(BJ)": 30.8, "r²SCAN-D4": 29.0, "LC-ωPBE-D3(BJ)": 30.8, "ωB97M-V in C-PCM": 25.6}, {"member": "Sn(OH)₃–NHSn(OH)₃", "note": "Binding first. Its zero leaves out the coming together of Cl⁻ and H₃O⁺ from a dilute bath, whose free energy is +22 kJ/mol by ωB97M-V at 1 mol/L, from three waters round each.", "ωB97M-V": 71.0, "PBE0-D3(BJ)": 64.5, "r²SCAN-D4": 74.0, "LC-ωPBE-D3(BJ)": 72.9, "ωB97M-V in C-PCM": 72.1}, {"member": "Ti(OH)₃–NHTi(OH)₃", "note": "Binding first. Its zero leaves out the coming together of Cl⁻ and H₃O⁺ from a dilute bath, whose free energy is +22 kJ/mol by ωB97M-V at 1 mol/L, from three waters round each. The cluster's form has NH₂(Ti)(Ti) and O(Ti) in place of the named form's NH(Ti)(Ti) and OH(Ti), since none was found that is clearly lower by ωB97M-V. Its record lists a doubt.", "ωB97M-V": 25.0, "PBE0-D3(BJ)": 19.6, "r²SCAN-D4": 22.5, "LC-ωPBE-D3(BJ)": 26.6, "ωB97M-V in C-PCM": 25.1}, {"member": "Zr(OH)₃–NHZr(OH)₃", "note": "Binding first. Its zero leaves out the coming together of Cl⁻ and H₃O⁺ from a dilute bath, whose free energy is +22 kJ/mol by ωB97M-V at 1 mol/L, from three waters round each. The cluster's form has NH₂(Zr)(Zr) and O(Zr) in place of the named form's NH(Zr)(Zr) and OH(Zr), since none was found that is clearly lower by ωB97M-V.", "ωB97M-V": 47.9, "PBE0-D3(BJ)": 41.8, "r²SCAN-D4": 42.6, "LC-ωPBE-D3(BJ)": 49.9, "ωB97M-V in C-PCM": 56.0}, {"member": "Hf(OH)₃–NHHf(OH)₃", "note": "Binding first. Its zero leaves out the coming together of Cl⁻ and H₃O⁺ from a dilute bath, whose free energy is +22 kJ/mol by ωB97M-V at 1 mol/L, from three waters round each.", "ωB97M-V": 62.6, "PBE0-D3(BJ)": 56.9, "r²SCAN-D4": 55.7, "LC-ωPBE-D3(BJ)": 65.3, "ωB97M-V in C-PCM": 76.4}], "agreement": {"margin": 4.0, "all methods": {"on_each_member's_sign": {"agree": 5, "disagree": 0}, "on_each_pair's_order": {"agree": 8, "disagree": 1, "too_close_to_tell": 1}}, "PBE0-D3(BJ) against ωB97M-V": {"on_each_member's_sign": {"agree": 5, "disagree": 0}, "on_each_pair's_order": {"agree": 9, "disagree": 0, "too_close_to_tell": 1}, "mean_difference": -3.64, "mean_absolute_difference_as_percent_of_the_mean_size": 12.6, "mean_absolute_difference_in_changes_between_members_as_percent_of_their_mean_size": 19.1}, "r²SCAN-D4 against ωB97M-V": {"on_each_member's_sign": {"agree": 5, "disagree": 0}, "on_each_pair's_order": {"agree": 9, "disagree": 0, "too_close_to_tell": 1}, "mean_difference": -1.6, "mean_absolute_difference_as_percent_of_the_mean_size": 9.2, "mean_absolute_difference_in_changes_between_members_as_percent_of_their_mean_size": 22.8}, "LC-ωPBE-D3(BJ) against ωB97M-V": {"on_each_member's_sign": {"agree": 5, "disagree": 0}, "on_each_pair's_order": {"agree": 9, "disagree": 0, "too_close_to_tell": 1}, "mean_difference": 2.74, "mean_absolute_difference_as_percent_of_the_mean_size": 5.9, "mean_absolute_difference_in_changes_between_members_as_percent_of_their_mean_size": 6.7}, "ωB97M-V in C-PCM against ωB97M-V": {"on_each_member's_sign": {"agree": 5, "disagree": 0}, "on_each_pair's_order": {"agree": 8, "disagree": 1, "too_close_to_tell": 1}, "mean_difference": 4.68, "mean_absolute_difference_as_percent_of_the_mean_size": 10.1, "mean_absolute_difference_in_changes_between_members_as_percent_of_their_mean_size": 27.2}}}, {"quantity": "the path's highest free energy above the separate reactants at 25 °C, in kJ/mol", "methods_and_checks": ["Each cluster is a free molecule, whose name gives the bond that breaks after a dash, or as atoms 1 and 2 of its SMILES, and one step's rate isn't a film's etch rate. The functionals' values are def2-TZVPD single points by PySCF 2.15.1, in SMD water unless another continuum is named, on B3LYP-D4's structures, which a learned potential proposed, and with B3LYP-D4's vibrations. Any CCSD(T) is Psi4 1.11's DLPNO, with MP2's correction to the basis limit and ωB97M-V's solvation. The separate reactants are the cluster alone, and the etchant with its waters, each at 1 mol/L but for water, which is pure. Every method's barrier is along the path whose top is the lowest found by ωB97M-V, though it may start from a minimum beside that path, and every method's highest free energy is on that same path, which needn't be the lowest by the other methods. These calculations missed their check against measurements. ωB97M-V's barriers are 13 kJ/mol (17%) off on average for molecules in water, and order 49 of 53 clearly different pairs rightly, but its differences are about as far off as the measured ones are large. Against films' etch rates it's 27 kJ/mol (30%) off for Si, Ge and their compounds, and 44 (54%) too low for metals' oxides. It orders only 24 of 35 clear pairs of films rightly, and wrongly makes nitride faster than silica in dilute HF, and Ge slower than Si in H₂O₂.", "The etchant's parts start together, and the cost of bringing them together from a dilute bath is left out.", {"for": ["Sn(OH)₃–NHSn(OH)₃", "Ti(OH)₃–NHTi(OH)₃", "Zr(OH)₃–NHZr(OH)₃", "Hf(OH)₃–NHHf(OH)₃"], "about": "A metal starts with at most four neighbours here, fewer than it has in many solids, and so may react far more easily than its film. Its levels include its uptake of water, which is taken to be fast, so they aren't like for like with a nonmetal's. It can take up only the case's own few waters, which it shares with any second metal, so it may still have too few."}], "members": [{"member": "Ge(OH)₃–NHGe(OH)₃", "ωB97M-V": 5.1, "PBE0-D3(BJ)": 9.7, "r²SCAN-D4": 4.1, "LC-ωPBE-D3(BJ)": 14.4, "ωB97M-V in C-PCM": 3.2}, {"member": "Sn(OH)₃–NHSn(OH)₃", "ωB97M-V": -79.4, "PBE0-D3(BJ)": -67.3, "r²SCAN-D4": -85.6, "LC-ωPBE-D3(BJ)": -72.7, "ωB97M-V in C-PCM": -87.4}, {"member": "Ti(OH)₃–NHTi(OH)₃", "ωB97M-V": -42.3, "PBE0-D3(BJ)": -28.2, "r²SCAN-D4": -35.6, "LC-ωPBE-D3(BJ)": -33.1, "ωB97M-V in C-PCM": -59.3}, {"member": "Zr(OH)₃–NHZr(OH)₃", "ωB97M-V": -144.7, "PBE0-D3(BJ)": -113.6, "r²SCAN-D4": -128.5, "LC-ωPBE-D3(BJ)": -138.3, "ωB97M-V in C-PCM": -200.4}, {"member": "Hf(OH)₃–NHHf(OH)₃", "ωB97M-V": -156.8, "PBE0-D3(BJ)": -126.8, "r²SCAN-D4": -144.0, "LC-ωPBE-D3(BJ)": -155.9, "ωB97M-V in C-PCM": -192.1}], "agreement": {"margin": 4.0, "all methods": {"on_each_member's_sign": {"agree": 4, "disagree": 0, "too_close_to_tell": 1}, "on_each_pair's_order": {"agree": 9, "disagree": 1}}, "PBE0-D3(BJ) against ωB97M-V": {"on_each_member's_sign": {"agree": 5, "disagree": 0}, "on_each_pair's_order": {"agree": 10, "disagree": 0}, "mean_difference": 18.4, "mean_absolute_difference_as_percent_of_the_mean_size": 21.5, "mean_absolute_difference_in_changes_between_members_as_percent_of_their_mean_size": 16.6}, "r²SCAN-D4 against ωB97M-V": {"on_each_member's_sign": {"agree": 5, "disagree": 0}, "on_each_pair's_order": {"agree": 10, "disagree": 0}, "mean_difference": 5.7, "mean_absolute_difference_as_percent_of_the_mean_size": 10.0, "mean_absolute_difference_in_changes_between_members_as_percent_of_their_mean_size": 13.7}, "LC-ωPBE-D3(BJ) against ωB97M-V": {"on_each_member's_sign": {"agree": 5, "disagree": 0}, "on_each_pair's_order": {"agree": 10, "disagree": 0}, "mean_difference": 6.5, "mean_absolute_difference_as_percent_of_the_mean_size": 7.6, "mean_absolute_difference_in_changes_between_members_as_percent_of_their_mean_size": 4.6}, "ωB97M-V in C-PCM against ωB97M-V": {"on_each_member's_sign": {"agree": 4, "disagree": 0, "too_close_to_tell": 1}, "on_each_pair's_order": {"agree": 9, "disagree": 1}, "mean_difference": -23.6, "mean_absolute_difference_as_percent_of_the_mean_size": 27.5, "mean_absolute_difference_in_changes_between_members_as_percent_of_their_mean_size": 31.7}}}, {"quantity": "the free energy of the whole reaction with the neutral reagent, between separate molecules with no explicit water at 25 °C, in kJ/mol", "methods_and_checks": ["Each cluster is a free molecule, whose name gives the bond that breaks after a dash, or as atoms 1 and 2 of its SMILES, and one step's rate isn't a film's etch rate. The functionals' values are def2-TZVPD single points by PySCF 2.15.1, in SMD water unless another continuum is named, on B3LYP-D4's structures, which a learned potential proposed, and with B3LYP-D4's vibrations. Any CCSD(T) is Psi4 1.11's DLPNO, with MP2's correction to the basis limit and ωB97M-V's solvation. The separate reactants are the cluster alone, and the etchant with its waters, each at 1 mol/L but for water, which is pure.", "Against eight measured equilibria, ωB97M-V's net reactions are 28 kJ/mol (109%) too favourable for the four in which HF replaces a borate's OH, and 6 (47%) off on average for the rest."], "members": [{"member": "Ge(OH)₃–NHGe(OH)₃", "ωB97M-V": -48.9, "PBE0-D3(BJ)": -51.7, "r²SCAN-D4": -52.7, "LC-ωPBE-D3(BJ)": -44.3, "CCSD(T)": -45.7, "ωB97M-V in C-PCM": -44.9}, {"member": "Sn(OH)₃–NHSn(OH)₃", "ωB97M-V": -72.8, "PBE0-D3(BJ)": -76.2, "r²SCAN-D4": -77.9, "LC-ωPBE-D3(BJ)": -67.2, "CCSD(T)": -67.9, "ωB97M-V in C-PCM": -68.9}, {"member": "Ti(OH)₃–NHTi(OH)₃", "note": "The form of [OH][Ti]([OH])([OH])[NH][Ti]([OH])([OH])[OH] that is used has NH₂(Ti)(Ti) and O(Ti) in place of the named form's NH(Ti)(Ti) and OH(Ti), since none was found that is clearly lower by ωB97M-V. The form of [NH2][Ti]([OH])([OH])[OH] that is used has NH₃(Ti) and O(Ti) in place of the named form's NH₂(Ti) and OH(Ti), since none was found that is clearly lower by ωB97M-V.", "ωB97M-V": -110.3, "PBE0-D3(BJ)": -110.8, "r²SCAN-D4": -114.1, "LC-ωPBE-D3(BJ)": -106.7, "CCSD(T)": -109.5, "ωB97M-V in C-PCM": -112.0}, {"member": "Zr(OH)₃–NHZr(OH)₃", "note": "The form of [OH][Zr]([OH])([OH])[NH][Zr]([OH])([OH])[OH] that is used has NH₂(Zr)(Zr) and O(Zr) in place of the named form's NH(Zr)(Zr) and OH(Zr), since none was found that is clearly lower by ωB97M-V. The form of [NH2][Zr]([OH])([OH])[OH] that is used has NH₃(Zr) and O(Zr) in place of the named form's NH₂(Zr) and OH(Zr), since none was found that is clearly lower by ωB97M-V.", "ωB97M-V": -116.0, "PBE0-D3(BJ)": -115.6, "r²SCAN-D4": -117.1, "LC-ωPBE-D3(BJ)": -113.2, "CCSD(T)": -119.9, "ωB97M-V in C-PCM": -121.9}, {"member": "Hf(OH)₃–NHHf(OH)₃", "ωB97M-V": -106.3, "PBE0-D3(BJ)": -105.8, "r²SCAN-D4": -106.5, "LC-ωPBE-D3(BJ)": -106.8, "CCSD(T)": -101.0, "ωB97M-V in C-PCM": -108.8}], "agreement": {"margin": 4.0, "all methods": {"on_each_member's_sign": {"agree": 5, "disagree": 0}, "on_each_pair's_order": {"agree": 8, "disagree": 0, "too_close_to_tell": 2}}, "PBE0-D3(BJ) against ωB97M-V": {"on_each_member's_sign": {"agree": 5, "disagree": 0}, "on_each_pair's_order": {"agree": 9, "disagree": 0, "too_close_to_tell": 1}, "mean_difference": -1.16, "mean_absolute_difference_as_percent_of_the_mean_size": 1.7, "mean_absolute_difference_in_changes_between_members_as_percent_of_their_mean_size": 6.4}, "r²SCAN-D4 against ωB97M-V": {"on_each_member's_sign": {"agree": 5, "disagree": 0}, "on_each_pair's_order": {"agree": 8, "disagree": 0, "too_close_to_tell": 2}, "mean_difference": -2.8, "mean_absolute_difference_as_percent_of_the_mean_size": 3.1, "mean_absolute_difference_in_changes_between_members_as_percent_of_their_mean_size": 7.3}, "LC-ωPBE-D3(BJ) against ωB97M-V": {"on_each_member's_sign": {"agree": 5, "disagree": 0}, "on_each_pair's_order": {"agree": 9, "disagree": 0, "too_close_to_tell": 1}, "mean_difference": 3.22, "mean_absolute_difference_as_percent_of_the_mean_size": 3.8, "mean_absolute_difference_in_changes_between_members_as_percent_of_their_mean_size": 8.2}, "CCSD(T) against ωB97M-V": {"on_each_member's_sign": {"agree": 5, "disagree": 0}, "on_each_pair's_order": {"agree": 9, "disagree": 0, "too_close_to_tell": 1}, "mean_difference": 2.06, "mean_absolute_difference_as_percent_of_the_mean_size": 4.0, "mean_absolute_difference_in_changes_between_members_as_percent_of_their_mean_size": 13.1}, "ωB97M-V in C-PCM against ωB97M-V": {"on_each_member's_sign": {"agree": 5, "disagree": 0}, "on_each_pair's_order": {"agree": 9, "disagree": 0, "too_close_to_tell": 1}, "mean_difference": -0.44, "mean_absolute_difference_as_percent_of_the_mean_size": 4.0, "mean_absolute_difference_in_changes_between_members_as_percent_of_their_mean_size": 15.3}}}]}